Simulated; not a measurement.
{"formula": "Pd8In2S", "space_group": "Immm", "property": "relaxed structure and formation energy", "method": {"name": "r²SCAN", "program": "dft", "known_error": "On alloys and other crystals with few anions or none in our tests, it missed measured formation enthalpies by 0.05 eV per atom and volumes by 1.5% on average. Its competing phases and elements may have used any of our builds. Put on one zero, their energies agreed within 0.13 meV per atom in nine of ten, but about one magnetic run in fifty ended in another state."}, "notes": ["A learned potential took the relaxation's first steps, and DFT finished it. No distortion of lower symmetry was looked for, except any that an order of spins or orbitals brings, so the crystal may be unstable against one.", "The hull is built from a list of measured and predicted phases of these elements, in the same method. Most of those were relaxed by a learned potential and then loosely by DFT, which in a few left the potential's cell as it was.", "In our tests the cohesive energies of 22 transition metals missed by 0.4 eV per atom on average, and a compound carries its elements' errors in proportion.", "The states at the Fermi level are averaged over about 0.1 eV.", "A label such as Pd1 counts that element's sites, in the structure's order."], "caution": "Some of these results are doubtful; see the notes after them.", "values": {"formation_energy_eV_per_atom": -0.408, "energy_above_hull_meV_per_atom": 49, "cohesive_energy_eV_per_atom": 4.1, "band_gap_eV": 0.0, "states_at_fermi_level_per_eV_per_atom": 0.45, "unenhanced_sommerfeld_coefficient_mJ_per_K2_per_mol_of_atoms": 1.06, "density_g_per_cm3": 10.5, "volume_Å3_per_atom": 16.0, "magnetic_order": "none", "dimensions_of_bonding": 3, "is_polar": false, "nearest_neighbours_Å": {"Pd–S": 2.29, "Pd–In": 2.77, "Pd–Pd": 2.77}, "neighbours": {"Pd1": "2 S at 2.68 Å, 8 Pd at 2.81 to 2.94 Å and 2 In at 2.88 Å", "Pd2": "8 Pd (2 at 2.79, 4 at 2.83 and 2 at 2.94 Å) and 4 In at 2.84 Å [anticuboctahedron]", "Pd3": "1 S at 2.29 Å, 7 Pd at 2.77 to 2.91 Å and 3 In (2 at 2.77 and 1 at 2.90 Å)", "In": "12 Pd at 2.77 to 2.90 Å [anticuboctahedron]", "S": "8 Pd (4 at 2.29 and 4 at 2.68 Å) [distorted SPd₈ cube]"}, "lowest_mixture_of_other_formulas": [{"formula": "Pd3In", "space_group": "I4/mmm", "share_of_atoms": 0.727, "formation_energy_eV_per_atom": -0.503, "structure_is_from": "the Materials Project"}, {"formula": "Pd16S7", "space_group": "I-43m", "share_of_atoms": 0.232, "formation_energy_eV_per_atom": -0.315, "structure_is_from": "the Materials Project"}, {"formula": "PdS", "space_group": "P4_2/m", "share_of_atoms": 0.04, "formation_energy_eV_per_atom": -0.467, "structure_is_from": "the Materials Project"}], "energy_above_that_mixture_meV_per_atom": 49}, "structure": {"cell": {"a": 4.571, "b": 5.681, "c": 13.551}, "sites": [["Pd", "4g", 0, 0.2469, 0], ["Pd", "4i", 0, 0, 0.1909], ["Pd", "8l", 0, 0.2435, 0.3695], ["In", "4j", 0.5, 0, 0.3155], ["S", "2b", 0, 0.5, 0.5]], "relaxed_in": "r²SCAN", "before_relaxation": {"source": "a calculated one from the Alexandria database", "space_group": "Immm", "cell": {"a": 4.613, "b": 5.72, "c": 13.683}, "sites": [["Pd", "4g", 0, 0.2464, 0], ["Pd", "4i", 0, 0, 0.1905], ["Pd", "8l", 0, 0.2436, 0.3698], ["In", "4j", 0.5, 0, 0.3151], ["S", "2b", 0, 0.5, 0.5]]}}, "notes_on_the_results": {"notes": ["The formation energy is relative to fcc Pd (ferromagnetic in r²SCAN, unlike the real metal; the moments lower that metal by about 10 meV per Pd atom), tetragonal In and orthorhombic S₈.", "Another structure of this formula, one built by analogy with a form of Pd₈In₂Se, in space group P4/mmm, lies 44 meV per atom below the crystal. That structure has a formation energy of −0.452 eV per atom and 15.8 Å³ per atom, and is listed with 11 atoms in its primitive cell. On its own mesh of k-points, that structure's gap is zero in r²SCAN.", "No lower state came from starting with parallel spins."]}, "run_times": {"relaxation_and_ground_state": ["The learned potential PET-MAD, first guess at the structure, which DFT may not use (11 atoms): 10 s on 4 vCPUs (AMD EPYC).", "r²SCAN single point, 5 runs (11 atoms): from 11 s (48 k-points, spin-polarised) to 32 s (540 k-points) on 4 vCPUs (Intel Xeon), summing to 96 s.", "r²SCAN relaxation (11 atoms, 240 k-points, 5 steps): 19 s on 16 vCPUs (Intel Xeon).", "r²SCAN single point with band energies (11 atoms, 240 k-points, bands at 220 k-points): 24 s on 16 vCPUs (Intel Xeon).", "Together these used 19 vCPU-minutes."]}}